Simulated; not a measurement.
{"formula": "Mg2TeSe", "space_group": "Cm", "property": "point defect", "of": {"defect": "F on Se's site", "site": ["Se", "2a", 0.9257, 0, 0.2862]}, "method": {"name": "HSE06 supercell at one k-point, with the atoms held where r²SCAN+rVV10 left them after a search in PBEsol, and corrected for its size", "program": "VASP 6.6.1, with our DFT code for the band gap and the permittivities, and pydefect 0.10.1 for the correction"}, "notes": ["Charges from +1 to −1 were calculated, in a supercell of 48 atoms whose images lie 11.5 Å apart. There, at one mean-value k-point, away from Γ, VASP relaxed eleven defect structures with PBEsol, and then, with r²SCAN+rVV10, the best at each charge that the defect held. A relaxation stops, often at its first step in the second functional, once it is predicted to gain under 4 meV more in the first or 8 meV in the second, and that gain is counted. One that runs out of steps may have up to 50 meV left. The size correction (after Kumagai and Oba) uses a static permittivity of 7.0 to 7.1 by axis. Of two sites it is on the one that is lowest at a charge of +1, by 0.10 eV in PBEsol. Its other charges were started only there, and on another site its levels may differ.", "Only the nearest neighbours are listed, so longer bonds may be left out.", "The remaining notes are on the crystal's structure and ground state.", "The gap in r²SCAN+rVV10 is typically 20 to 30% too narrow, by our tests.", "With spin–orbit coupling a gap in r²SCAN+rVV10 is usually too narrow, so it needn't be nearer the real one than the gap without."], "caution": "Some of these results are doubtful; see the notes after them.", "structure": {"cell": {"a": 14.476, "b": 4.377, "c": 7.567, "beta": 100.3}, "sites": [["Mg", "2a", 0, 0, 0], ["Mg", "2a", 0.2345, 0, 0.7426], ["Mg", "2a", 0.4795, 0, 0.4596], ["Mg", "2a", 0.7451, 0, 0.2121], ["Te", "2a", 0.4294, 0, 0.7971], ["Te", "2a", 0.6741, 0, 0.5307], ["Se", "2a", 0.1814, 0, 0.0488], ["Se", "2a", 0.9257, 0, 0.2862]], "relaxed_in": "r²SCAN+rVV10", "starting_structure": "a calculated one from the Alexandria database"}, "values": {"host_band_gap_eV": 3.01, "stable_charges": [1, -1], "further_charges_may_be_stable": true, "transition_levels": [{"charges": "+1/-1", "above_valence_band_eV": 2.36, "below_conduction_band_eV": 0.65}]}, "ground_state": {"method": "r²SCAN+rVV10", "program": "our DFT code", "energy_above_hull_meV_per_atom": 26, "magnetic_order": "none"}, "notes_on_the_results": {"notes": ["VASP then ran HSE06 on three of the defect's structures and on the perfect cell, with the atoms held. Those are the states that were stable in r²SCAN or might become so, and the hybrid hasn't tested any other charge. The valence-band top is the perfect cell's highest level, moved by r²SCAN's step from its k-point to the true top, and the gap of 3.0 eV is HSE06's by our DFT code. These values leave out spin–orbit coupling, which narrows the ground state's gap by 0.10 eV.", "As the Fermi level rises through the gap, the defect's charge goes from +1 to −1. (+1/−1) lies 2.36 eV above the valence-band top and 0.65 eV below the conduction-band bottom. It takes more than one electron at once, but there the charge 0 lies 0.00 eV higher, so near that a negative U isn't shown.", "Counting from the valence-band top, the study from r²SCAN+rVV10's energies, in the same gap, has (+1/0) at 2.20 eV; (0/−1) at 2.40 eV.", "At a charge of +1, it has 2 Mg at 1.92 Å, where Se had 4 Mg at 2.59 Å (of which 2 Mg are now 3.91 to 4.22 Å away), and lies 1.0 Å off the site, and 2 Mg atoms have moved 0.7 to 0.9 Å away from the defect's site. At a charge of −1, it has 2 Mg at 1.87 to 1.90 Å, where Se had 4 Mg at 2.59 Å (of which 2 Mg are now 3.35 to 3.54 Å away), and lies 1.6 Å off the site.", "HSE06 often makes so wide a gap too narrow, by a few tenths of an eV or, in the widest, by over 2 eV, so levels may lie further from one edge or both than is given, and one just inside the true gap may be missed.", "Another form of this crystal is 3 meV per atom lower, so this one may be unstable to a distortion that this supercell can't hold."], "on_the_method": {"known_error": "Twenty donors' levels were 0.13 eV from measured ones on average, but the eight deeper than 0.1 eV were 0.3 off and the worst 1.2."}}, "run_times": {"this_property": ["Our DFT code, r²SCAN single point, 2 runs (8 atoms): 9 s (48 k-points) and 21 s (160 k-points) on 4 vCPUs (AMD EPYC).", "Our DFT code, r²SCAN single point with band energies, 3 runs (8 atoms, 48 k-points): from 12 s (bands at 16 k-points) to 26 s (bands at 97 k-points) on 4 vCPUs (AMD EPYC), summing to 50 s.", "Our DFT code, HSE06 single point with band energies (8 atoms, 48 k-points, bands at 1 k-point): 46 s on 16 vCPUs (AMD EPYC).", "Our DFT code, r²SCAN single point with band energies (8 atoms, 80 k-points, bands at 4 k-points): 24 s on 4 vCPUs (Intel Xeon).", "Our DFT code, r²SCAN DFPT Γ-point phonons, permittivity and Born charges with their ground state (8 atoms, 72 k-points, further k-points of its own for the field's response): 55 s on 16 vCPUs (Intel Xeon).", "pydefect, finite-size charge corrections, 12 runs: 2 to 3 s each on 4 vCPUs (AMD EPYC), summing to 25 s.", "Its runs, timed or not, include those on the perfect crystal, and the semilocal search for the defect's structures."]}}